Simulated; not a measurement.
{"formula": "FeRh3Al4", "space_group": "P4/mmm", "property": "magnetic moments under pressure", "method": {"name": "r²SCAN, from cells of slightly less and more volume with the shape and atoms relaxed, at 0 K", "program": "dft", "known_error": "In our tests of r²SCAN on three strongly magnetic metals, the net moment's fall with pressure was within 12% of the measured one in two of them, but three times too small in YFe₂, and in 29 crystals whose d ln m/d ln V was 1 or more, another meta-GGA found no magnetic order in half, and typically differed by a factor of two in the rest."}, "notes": ["The remaining notes are on the crystal's structure and ground state.", "r²SCAN puts the magnetic metals Cr, Fe and Co too low in energy beside many of their compounds, so one that has been made can seem unstable, most of all where that element is among its competing phases.", "r²SCAN can give a metal moments that are too large, or that the real one lacks, and can choose the wrong order."], "caution": "The crystal's structure or ground state is in some doubt; see the notes after the results.", "values": {"log_moment_slope_with_log_volume": 3.34, "hydrostatic_bulk_modulus_GPa": 190}, "structure": {"cell": {"a": 2.939, "c": 11.983}, "sites": [["Fe", "1a", 0, 0, 0], ["Rh", "1b", 0, 0, 0.5], ["Rh", "2g", 0, 0, 0.2494], ["Al", "2h", 0.5, 0.5, 0.1201], ["Al", "2h", 0.5, 0.5, 0.3733]], "relaxed_in": "r²SCAN", "starting_structure": "a calculated one from the Alexandria database"}, "ground_state": {"method": "r²SCAN", "program": "dft", "energy_above_hull_meV_per_atom": 13, "magnetic_order": "ferrimagnetic", "kind_of_order_is_decided_in_this_method": false}, "notes_on_the_results": {"notes": ["With 2% less and more volume (steps of 0.02 in ln V), and the shape and atoms relaxed, in the same magnetic order, the pressure changes by +3.97 and −3.62 GPa, which is a bulk modulus of 190 GPa. Each 1% of volume changes a by 0.31% and c by 0.38%.", "The integral of the spin density's size, which is 0.24 μB per atom, changes by −6.75% when squeezed and by +6.62% when stretched, so d ln m/d ln V is 3.34. The net moment changes by +0.006 and −0.005 μB per formula unit.", "The remaining notes are on the crystal's structure and ground state.", "The magnetic order is undecided, since the lowest states are too close to rank with confidence."]}, "run_times": {"this_property": ["r²SCAN relaxation in a fixed cell, 7 runs (16 atoms, 432 k-points, spin-polarised): from 23 s (2 steps) to 31 s (4 steps) on 16 vCPUs (AMD EPYC), summing to 3.0 min."]}}